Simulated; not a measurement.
{"formula": "YMnF7", "space_group": "P2_1/c", "property": "effective masses", "method": {"name": "r²SCAN+U without spin–orbit coupling or phonons, as the bare bands' conductivity masses, averaged over each edge's carriers at 300 K", "program": "The DFT code and BoltzTraP2 26.3.1"}, "notes": ["A carrier's mass is the harmonic mean over directions.", "The distance to the next band is the least at one k-point, among the states within 0.1 eV of the edge.", "The moments are held in their order, which a real crystal may have lost at 300 K. Another order, even of nearly the same energy, can halve or double a heavy mass.", "Values are capped at 50 mₑ. A heavier mass is only rough, and the interpolation's noise can make it far too light.", "These masses can depend strongly on the U, and with the same U two codes differed by a quarter in one of our tests. Real carriers in such a crystal may hop as small polarons, which are left out.", "Coordinates of k are in the reciprocal axes of the conventional cell.", "The remaining notes are on the crystal's structure and ground state.", "In our tests on five chlorides and bromides, the gap in r²SCAN with a U was up to 1.5 eV too narrow. We have tested no fluoride, whose gap may be several eV too narrow.", "r²SCAN+U can choose the wrong magnetic order, or give one to a crystal that really has none."], "caution": "Some of these results are doubtful; see the notes after them.", "values": {"electron_mass_mₑ": 9.0, "electron_masses_by_direction_mₑ": {"along c": 4.0, "along b": 12, "normal to the bc plane": "over 50"}, "electron_density_of_states_mass_mₑ": 9.0, "effective_density_of_conduction_states_at_300_K_per_cm3": 6.8e+20, "conduction_bottom_at": "zone-boundary point k = (0.5, 0.5, 0)", "distance_to_the_next_conduction_band_of_its_spin_eV": 0.0, "hole_mass_mₑ": 42, "hole_masses_by_direction_mₑ": {"at 16° from the normal to the ab plane": 29, "along b": "over 50", "at 16° from a": "over 50"}, "hole_density_of_states_mass_mₑ": 21, "effective_density_of_valence_states_at_300_K_per_cm3": 2.4e+21, "valence_top_at": "zone-boundary point k = (0, 0.5, 0)", "distance_to_the_next_valence_band_of_its_spin_eV": 0.0}, "structure": {"cell": {"a": 8.622, "b": 5.317, "c": 11.582, "beta": 117.95}, "sites": [["Y", "4e", 0.1889, 0.238, 0.2637], ["Mn", "4e", 0.2744, 0.7417, 0.043], ["F", "4e", 0.0351, 0.6061, 0.7261], ["F", "4e", 0.0385, 0.7402, 0.953], ["F", "4e", 0.2603, 0.5551, 0.1693], ["F", "4e", 0.2729, 0.0224, 0.1302], ["F", "4e", 0.2808, 0.0458, 0.4608], ["F", "4e", 0.2924, 0.5695, 0.4207], ["F", "4e", 0.4887, 0.2291, 0.3633]], "relaxed_in": "r²SCAN+U (U = 1.7 eV on Mn)", "starting_structure": "a guess, made by putting other elements into another crystal's structure, and relaxing or resizing it with learned potentials"}, "ground_state": {"method": "r²SCAN+U", "program": "dft", "energy_above_hull_meV_per_atom": 0, "magnetic_order": "antiferromagnetic", "kind_of_order_is_decided_in_this_method": false}, "notes_on_the_results": {"notes": ["The conduction band comes within 0.02 eV of its bottom at the zone-boundary point k = (0, 0.5, 0) too.", "Electrons, whose edge lies at the zone-boundary point k = (0.5, 0.5, 0): 4.04 mₑ along c, 11.9 along b and 510 normal to the bc plane, with a harmonic mean of 8.99. Their band comes within 0.02 eV of that edge at the zone-boundary point k = (0, 0.5, 0), where the gap counts as direct. Their density-of-states mass, with all bands and valleys, is 9.03 mₑ. At the edge's own wavevector, the next band of its spin lies 0.14 eV higher. Among the states within 0.1 eV of the edge, that vertical distance falls to zero.", "Holes, whose edge lies at the zone-boundary point k = (0, 0.5, 0): 28.8 mₑ at 16° from the normal to the ab plane, 54 along b and 56 at 16° from a, with a harmonic mean of 42.0. Their density-of-states mass, with all bands and valleys, is 20.7 mₑ. At the edge's own wavevector, the next band of its spin lies 0.03 eV lower. Among the states within 0.1 eV of the edge, that vertical distance falls to zero.", "The remaining notes are on the crystal's structure and ground state.", "The magnetic order is undecided, since the lowest states are too close to rank with confidence.", "The gap depends on the order: in r²SCAN+U and on the same k-points, another state, with a net moment of 1.5 μB per formula unit, has a gap that is 0.09 eV narrower."], "on_the_method": {"known_error": "We have no test on magnets or on bands as narrow as its electrons' and holes', whose masses depend strongly on the functional and the U, and whose real carriers often hop as small polarons."}}, "run_times": {"this_property": ["r²SCAN+U single point with band energies, 7 runs (36 atoms, 96 k-points, spin-polarised): from 72 s (bands at 39 k-points) to 5.4 min (bands at 160 k-points) on 16 vCPUs, summing to 21 min.", "BoltzTraP2, band interpolation and Boltzmann transport (36 atoms, 34 bands, 280 irreducible k-points): 9 s on 4 vCPUs (AMD EPYC).", "Together these used 5.6 vCPU-hours."]}}